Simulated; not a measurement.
{"formula": "HfFeIrAl", "space_group": "F-43m", "property": "Seebeck coefficient against doping and temperature", "of": {"carriers": "holes"}, "method": {"name": "Boltzmann equation at a constant relaxation time, on r²SCAN's bands with spin–orbit coupling", "program": "The DFT code and BoltzTraP2 26.3.1", "known_error": "In our tests on 18 doped crystals with gaps under 1 eV in r²SCAN, it missed 76 measured coefficients by 24 μV/K in the median, and nine in ten by under 100."}, "notes": ["BoltzTraP2 interpolated the bands from 245 k-points that symmetry leaves distinct, and misses further points near the edges by about 2 meV.", "In an intermetallic compound of a transition metal, HSE06 can make the gap far too wide.", "The undoped values hang on the gap, and the coefficient above all on the assumption that electrons and holes have the same relaxation time. At 300 K they hold only for a perfect crystal, since a real one's defects can outnumber so few carriers.", "Each mass is that of one parabolic band with as many holes and the same conductivity or Seebeck coefficient. Those are of the holes alone, and count the undoped crystal's own among them.", "While one sign of carrier conducts, the coefficient depends on how the relaxation time changes with energy, and not on its length. The second set of values has scattering in proportion to the density of states, which in doped crystals missed measurements by more, nearly always falling short, and sometimes had the wrong sign.", "Doping only moves the Fermi level in the static crystal's bands, which is crude at 10²¹ per cm³. Phonon drag and polarons are left out, and whether the crystal can be so doped or so heated isn't calculated.", "The remaining notes are on the crystal's structure and ground state.", "r²SCAN puts the magnetic metals Cr, Fe and Co too low in energy beside many of their compounds, so one that has been made can seem unstable, most of all where that element is among its competing phases.", "In an intermetallic compound, boride, carbide or silicide of a transition metal, the gap in r²SCAN can be too wide as well as too narrow."], "caution": "Some of these results are doubtful; see the notes after them.", "structure": {"cell": {"a": 6.146}, "sites": [["Hf", "4a", 0, 0, 0], ["Fe", "4c", 0.25, 0.25, 0.25], ["Ir", "4d", 0.75, 0.75, 0.75], ["Al", "4b", 0.5, 0.5, 0.5]], "relaxed_in": "r²SCAN", "starting_structure": "a calculated one from the Open Quantum Materials Database"}, "values": {"net_doping_per_cm3": [1e+18, 1e+19, 1e+20, 1e+21], "seebeck_coefficient_microvolt_per_K": {"300 K": [427, 235, 86, 38], "600 K": [163, 310, 161, 75], "900 K": [59, 130, 214, 114]}, "seebeck_coefficient_with_scattering_by_density_of_states_microvolt_per_K": {"300 K": [370, 181, 42, -8], "600 K": [360, 260, 91, -7], "900 K": [246, 235, 134, 6]}, "conductivity_over_relaxation_time_1e18_per_ohm_m_s": {"300 K": [0.071, 0.7, 6.3, 42], "600 K": [0.21, 0.66, 5.8, 40], "900 K": [1.5, 1.6, 5.3, 36]}, "undoped_seebeck_coefficient_microvolt_per_K": {"300 K": 132, "600 K": 66, "900 K": 50}, "undoped_seebeck_coefficient_with_scattering_by_density_of_states_microvolt_per_K": {"300 K": 730, "600 K": 369, "900 K": 247}, "undoped_conductivity_over_relaxation_time_1e18_per_ohm_m_s": {"300 K": 0.00092, "600 K": 0.19, "900 K": 1.4}, "undoped_carriers_of_each_sign_per_cm3": {"300 K": 8200000000000000.0, "600 K": 2e+18, "900 K": 1.8e+19}, "fermi_level_below_the_valence_band_top_eV": {"300 K": [-0.06, 0.0, 0.12, 0.38], "600 K": [-0.14, -0.06, 0.09, 0.36], "900 K": [-0.11, -0.09, 0.04, 0.32]}, "conductivity_mass_in_electron_masses": {"300 K": [0.4, 0.4, 0.45, 0.66], "600 K": [0.44, 0.45, 0.48, 0.7], "900 K": [0.52, 0.52, 0.55, 0.79]}, "seebeck_mass_in_electron_masses": {"300 K": [0.6, 0.6, 0.65, 1.3], "600 K": [0.66, 0.67, 0.73, 1.3], "900 K": [0.81, 0.81, 0.87, 1.4]}, "highest_power_factor_over_relaxation_time_1e10_W_per_m_K2_s": {"300 K": 6.3, "600 K": 22, "900 K": 47}, "doping_at_that_power_factor_per_cm3": {"300 K": 1e+21, "600 K": 1e+21, "900 K": 1e+21}, "seebeck_coefficient_at_that_power_factor_microvolt_per_K": {"300 K": 38, "600 K": 75, "900 K": 114}, "with_a_coefficient_of_at_least_100_microvolt_per_K": {"highest_power_factor_over_relaxation_time_1e10_W_per_m_K2_s": {"300 K": 4.9, "600 K": 18}, "doping_at_that_power_factor_per_cm3": {"300 K": 4e+19, "600 K": 4e+20}, "seebeck_coefficient_at_that_power_factor_microvolt_per_K": {"300 K": 128, "600 K": 101}}, "gap_of_these_bands_eV": 0.45}, "ground_state": {"method": "r²SCAN", "program": "dft", "energy_above_hull_meV_per_atom": 50, "magnetic_order": "none"}, "notes_on_the_results": {"notes": ["The undoped crystal's own electrons and holes change the coefficient by 10 μV/K or more up to 10¹⁹ per cm³ at 600 K and up to 10²⁰ at 900 K, and the second set's often at heavier doping and lower temperature too. Those values hang on the gap, and on giving electrons and holes the same relaxation time. HSE06 gives these bands a gap of 1.40 eV.", "The bands have a gap of 0.45 eV, against a gap of 0.51 eV without spin–orbit coupling.", "Within 0.3 eV of their top, the valence bands have maxima at Γ (one valley, shared by 2 bands) and at Γ (one valley, 0.20 eV lower).", "The highest power factor is sought among the dopings of 10¹⁷ to 10²¹ per cm³ that give the coefficient the carriers' own sign, and leave the Fermi level within 0.5 eV of the gap. At 300, 600 and 900 K it is still rising at one of those limits. At 300 and 600 K its coefficient is under 100 μV/K in size, so the carriers' own conduction of heat would leave a poor thermoelectric."]}, "run_times": {"this_property": ["r²SCAN+SOC single point with band energies, 4 runs (4 atoms, 7×7×7 k-mesh): from 10 s (bands at 2 k-points) to 25 s (bands at 120 k-points) on 4 vCPUs (AMD EPYC), summing to 63 s.", "BoltzTraP2, band interpolation and Boltzmann transport (4 atoms, 14 bands, 245 irreducible k-points): 34 s on 4 vCPUs (Intel Xeon).", "BoltzTraP2, band interpolation and search for valleys (4 atoms, 14 bands, 245 irreducible k-points): 46 s on 4 vCPUs (Intel Xeon).", "Together these used 9.5 vCPU-minutes."]}}